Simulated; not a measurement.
{"formula": "Cs6SI2Br2", "space_group": "C2/m", "property": "band gap", "method": {"name": "HSE06, without phonons or spin–orbit coupling, but for the values that name the coupling", "program": "dft", "known_error": "In our tests on 150 semiconductors to which it gave 1 to 4 eV, HSE06 missed the measured gap by 0.3 eV on average, and was up to about 1 eV too narrow in ionic ones."}, "notes": ["The change that spin–orbit coupling makes to the gap is from HSE06 made self-consistent with it.", "Coordinates of k are in the reciprocal axes of the conventional cell."], "values": {"band_gap_eV": 2.67, "gap_type": "direct", "valence_top_at": "Γ", "conduction_bottom_at": "Γ", "least_direct_gap_eV": 2.67, "band_gap_with_spin_orbit_eV": 2.67, "least_direct_gap_with_spin_orbit_eV": 2.67}, "structure": {"cell": {"a": 9.1, "b": 15.251, "c": 9.252, "beta": 108.54}, "sites": [["Cs", "4i", 0.2249, 0, 0.7796], ["Cs", "8j", 0.2216, 0.1627, 0.2101], ["S", "2a", 0, 0, 0], ["I", "4h", 0, 0.1784, 0.5], ["Br", "4g", 0, 0.3411, 0]], "relaxed_in": "r²SCAN+rVV10", "starting_structure": "a calculated one from the Alexandria database"}, "ground_state": {"method": "r²SCAN+rVV10", "program": "dft", "energy_above_hull_meV_per_atom": 82, "band_gap_eV": 2.04, "band_gap_with_spin_orbit_eV": 2.04, "magnetic_order": "none"}, "notes_on_the_results": {"notes": ["The valence bands are as high at the zone-boundary point k = (0, 1, 0), to within 0.01 eV."]}, "run_times": {"this_property": ["HSE06 single point with band energies (11 atoms, 3×3×3 k-mesh, bands at 6 k-points): 27 s on 32 vCPUs (Intel Xeon).", "HSE06 single point (11 atoms, 8 k-points): 15 s on 16 vCPUs (Intel Xeon).", "HSE06+SOC single point (11 atoms, 8 k-points): 72 s on 16 vCPUs (Intel Xeon).", "Together these used 38 vCPU-minutes."]}}